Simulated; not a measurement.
{"formula": "Yb4Rh7Sb6", "space_group": "Im-3m", "property": "magnetic moments under pressure", "method": {"name": "r²SCAN, from cells of slightly less and more volume with the shape and atoms relaxed, at 0 K", "program": "dft", "known_error": "In our tests of r²SCAN on three strongly magnetic metals, the net moment's fall with pressure was within 12% of the measured one in two of them, but three times too small in YFe₂, and in 29 crystals whose d ln m/d ln V was 1 or more, another meta-GGA found no magnetic order in half, and typically differed by a factor of two in the rest."}, "notes": ["The values leave out spin–orbit coupling.", "The remaining notes are on the crystal's structure and ground state.", "r²SCAN binds trivalent Yb too weakly, by about 0.6 eV for each Yb atom beyond its usual error, and divalent YbCl₂ by 0.4, in our tests against measurement.", "r²SCAN puts ytterbium's filled 4f states too high, which often closes a gap, and then makes its magnetic order unreliable."], "caution": "Some of these results are doubtful; see the notes after them.", "values": {"log_moment_slope_with_log_volume": -0.38, "hydrostatic_bulk_modulus_GPa": 120}, "structure": {"cell": {"a": 8.719}, "sites": [["Yb", "8c", 0.25, 0.25, 0.25], ["Rh", "2a", 0, 0, 0], ["Rh", "12d", 0.25, 0, 0.5], ["Sb", "12e", 0.3183, 0, 0]], "relaxed_in": "r²SCAN", "starting_structure": "a measured one from the Crystallography Open Database"}, "ground_state": {"method": "r²SCAN", "program": "dft", "energy_above_hull_meV_per_atom": 0, "magnetic_order": "ferromagnetic", "kind_of_order_is_decided_in_this_method": false}, "notes_on_the_results": {"notes": ["With 2% less and more volume (steps of 0.02 in ln V), and the shape and atoms relaxed, in the same magnetic order, the pressure changes by +2.52 and −2.28 GPa, which is a bulk modulus of 120 GPa.", "The integral of the spin density's size, which is 0.08 μB per atom, changes by +0.71% when squeezed and by −0.83% when stretched, so d ln m/d ln V is −0.38. The net moment changes by +0.007 and −0.009 μB per formula unit.", "Its elastic constants didn't settle whether the structure is mechanically stable, and these results are for it with its symmetry kept.", "The remaining notes are on the crystal's structure and ground state.", "The magnetic order is undecided, since the lowest states are too close to rank with confidence. DFT often gives a metal weak moments that the real one lacks, so this one's may not be real.", "Spin–orbit coupling takes the ground state's density of states at the Fermi level from 1.44 to 2.20 per eV per atom. So large a change may come from a sharp peak, and is then unreliable.", "Its moment on Yb probably comes from its 4f states lying too high, since divalent Yb has none."]}, "run_times": {"this_property": ["r²SCAN relaxation in a fixed cell, 3 runs (17 atoms, 7×7×7 k-mesh, spin-polarised): from 90 s (1 step) to 2.4 min (3 steps) on 16 vCPUs (AMD EPYC), summing to 5.9 min."]}}